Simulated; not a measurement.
{"formula": "BeSiAs2", "space_group": "I-42d", "property": "infrared spectrum", "method": {"name": "r²SCAN, from the harmonic vibrations at Γ and the Born charges", "program": "dft", "known_error": "In our tests of r²SCAN on 200 measured infrared and Raman lines of 41 crystals, half of the frequencies were within 1.6% and nine in ten within 7%, soft ones worst, but no intensity was compared with a measurement."}, "notes": ["By symmetry, the optical modes are A1 + 3B1, seen in Raman spectra alone; 3B2 + 6E, seen in both Raman and infrared spectra; and 2A2, seen in neither.", "The lines are at their harmonic, transverse frequencies. Stability away from Γ wasn't calculated. Only some are described one by one, mostly the strongest. Intensities are areas, averaged over directions and for a mole of the formula as it's written. A relative one has the largest as 100, and is null where symmetry forbids the line. Brackets give the direction of the field that is absorbed. Only the main shares of the kinetic energy are given. A line with no motion named may still stretch bonds.", "The remaining notes are on the crystal's structure and ground state.", "The gap in r²SCAN is typically 20 to 30% too narrow, by our tests."], "values": {"infrared_active_lines": 9, "strongest_line_cm-1": 518, "its_intensity_km_per_mol": 330, "total_intensity_km_per_mol": 878, "highest_polar_longitudinal_frequency_cm-1": 543, "lines": [{"frequency_cm-1": 129, "symmetry": "E (⊥ c)", "relative_intensity": 0, "raman_active": true, "kinetic_energy": "As 84%"}, {"frequency_cm-1": 172, "symmetry": "B2 (∥ c)", "relative_intensity": 3, "raman_active": true, "kinetic_energy": "As 83%"}, {"frequency_cm-1": 382, "symmetry": "B2 (∥ c)", "relative_intensity": 27, "raman_active": true, "kinetic_energy": "Si 71%, As 26%", "motion": "stretches Si–As"}, {"frequency_cm-1": 389, "symmetry": "E (⊥ c)", "relative_intensity": 2, "raman_active": true, "kinetic_energy": "Si 81%, As 18%", "motion": "stretches Si–As"}, {"frequency_cm-1": 408, "symmetry": "E (⊥ c)", "relative_intensity": 51, "raman_active": true, "kinetic_energy": "Si 82%, As 15%", "motion": "stretches Si–As"}, {"frequency_cm-1": 490, "symmetry": "E (⊥ c)", "relative_intensity": 22, "raman_active": true, "kinetic_energy": "Be 94%", "motion": "stretches Be–As"}, {"frequency_cm-1": 518, "symmetry": "E (⊥ c)", "relative_intensity": 100, "raman_active": true, "kinetic_energy": "Be 91%", "motion": "stretches Be–As"}, {"frequency_cm-1": 530, "symmetry": "B2 (∥ c)", "relative_intensity": 60, "raman_active": true, "kinetic_energy": "Be 87%", "motion": "stretches Be–As"}, {"frequency_cm-1": 555, "symmetry": "B1", "relative_intensity": null, "raman_active": true, "kinetic_energy": "Be 89%", "motion": "stretches Be–As"}], "all_absorbing_lines_cm-1": [129, 162, 172, 382, 389, 408, 490, 518, 530], "their_relative_intensities": [0, 1, 3, 27, 2, 51, 22, 100, 60]}, "structure": {"cell": {"a": 5.334, "c": 10.645}, "sites": [["Be", "4a", 0, 0, 0], ["Si", "4b", 0, 0, 0.5], ["As", "8d", 0.2331, 0.25, 0.125]], "relaxed_in": "r²SCAN", "starting_structure": "a calculated one from the Materials Project"}, "ground_state": {"method": "r²SCAN", "program": "dft", "energy_above_hull_meV_per_atom": 0, "magnetic_order": "none"}, "notes_on_the_results": {"notes": ["The Born charges, as means over directions and each element's atoms, are 1.10 for Be, 1.72 for Si and −1.41 for As."]}, "run_times": {"this_property": ["r²SCAN DFPT Γ-point phonons, permittivity and Born charges with their ground state (8 atoms, 147 k-points, 960-point k-mesh for the field's response in a reduced basis): 5.3 min on 16 vCPUs (Intel Xeon)."]}}